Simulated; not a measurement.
{"formula": "UB2O6", "space_group": "C2/c", "property": "electric field gradients and quadrupole couplings", "method": {"name": "r²SCAN+rVV10", "program": "dft", "known_error": "In our tests on 74 crystals, 83 quadrupole couplings of various elements lay typically 10% from the measured ones, and within 25% four times in five, though small ones can be far off."}, "notes": ["The gradients are for atoms at rest. Vzz is the tensor's principal value of largest size. A coupling is the size of eQVzz/h, for the isotope's tabulated quadrupole moment Q (Stone, IAEA, INDC(NDS)-0833, 2021). A site's number counts its element's sites in the structure's order. The gradients are calculated with harder PAW data than usual, which can change the gradients at elements other than U by about a tenth.", "Spin–orbit coupling is left out, which can move the gradients at and beside U. In our tests it moved some heavy elements' by next to nothing, and Bi's in Bi₂Se₃ by over half.", "The remaining notes are on the crystal's structure and ground state.", "Where empty 5f levels set the gap, that in r²SCAN+rVV10 can be far narrower than a hybrid functional's, and we haven't tested it against measurement.", "With spin–orbit coupling a gap in r²SCAN+rVV10 is usually too narrow, so it needn't be nearer the real one than the gap without."], "caution": "Some of these results are doubtful; see the notes after them.", "values": {"sites": {"U": {"Vzz_1e21_V_per_m2": 90.9, "asymmetry": 0.59, "Vzz_axis": "towards a neighbouring O"}, "B": {"Vzz_1e21_V_per_m2": 3.0, "asymmetry": 0.39, "isotope": "11B", "quadrupole_coupling_size_MHz": 2.94, "highest_NQR_line_MHz": 1.51}, "O1": {"Vzz_1e21_V_per_m2": -0.71, "asymmetry": 0.99, "isotope": "17O", "quadrupole_coupling_size_MHz": 0.44, "highest_NQR_line_MHz": 0.117}, "O2": {"Vzz_1e21_V_per_m2": 4.11, "asymmetry": 0.35, "isotope": "17O", "quadrupole_coupling_size_MHz": 2.54, "highest_NQR_line_MHz": 0.746}, "O3": {"Vzz_1e21_V_per_m2": 7.7, "asymmetry": 0.25, "isotope": "17O", "quadrupole_coupling_size_MHz": 4.77, "highest_NQR_line_MHz": 1.41}}}, "structure": {"cell": {"a": 12.511, "b": 4.169, "c": 10.215, "beta": 122.77}, "sites": [["U", "4e", 0, 0.2255, 0.25], ["B", "8f", 0.1998, 0.3682, 0.7511], ["O", "8f", 0.0913, 0.2307, 0.4565], ["O", "8f", 0.1046, 0.2586, 0.7608], ["O", "8f", 0.1994, 0.3021, 0.233]], "relaxed_in": "r²SCAN+rVV10", "starting_structure": "a measured one from the Crystallography Open Database"}, "ground_state": {"method": "r²SCAN+rVV10", "program": "dft", "energy_above_hull_meV_per_atom": 0, "magnetic_order": "none"}, "notes_on_the_results": {"notes": ["Where the asymmetry is near 1, Vzz's sign and axis say little."]}, "run_times": {"this_property": ["r²SCAN+rVV10 single point with electric field gradients (18 atoms, 180 k-points, 800 eV cutoff): 28 s on 16 vCPUs (AMD EPYC)."]}}